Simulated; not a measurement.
{"formula": "Ca4Mg4O(PO4)4F3", "space_group": "C2", "property": "relaxed structure and formation energy", "method": {"name": "r²SCAN", "program": "dft", "known_error": "On oxides and halides in our tests, it missed measured formation enthalpies by 0.07 eV per atom and volumes by 1% on average. Its competing phases and elements may have used one too. Put on one zero, their energies agreed within 0.13 meV per atom in nine of ten, but about one magnetic run in fifty ended in another state."}, "notes": ["A learned potential took the relaxation's first steps, and DFT finished it. No distortion of lower symmetry was looked for, except any that an order of spins or orbitals brings, so the crystal may be unstable against one.", "The hull is built from a list of measured and predicted phases of these elements, in the same method. Most of those were relaxed by a learned potential and then loosely by DFT, which in a few left the potential's cell as it was.", "A label such as Ca1 counts that element's sites, in the structure's order.", "Our list of phases has no other structure of this formula, so none was compared.", "The relaxed crystal is itself among the listed phases, one from the Materials Project.", "Where the moments lie on non-metals, the gap in r²SCAN can be far narrower than a hybrid functional's.", "r²SCAN can choose the wrong magnetic order, or give one to a crystal that really has none."], "caution": "Some of these results are doubtful; see the notes after them.", "structure": {"cell": {"a": 12.967, "b": 8.759, "c": 6.495, "beta": 95.39}, "sites": [["Ca", "2a", 0, 0, 0], ["Ca", "2b", 0, 0.4961, 0.5], ["Ca", "4c", 0.2452, 0.3225, 0.2443], ["Mg", "4c", 0.1249, 0.1586, 0.6235], ["Mg", "4c", 0.1278, 0.6594, 0.1227], ["P", "2a", 0, 0.3388, 0], ["P", "2b", 0, 0.8383, 0.5], ["P", "4c", 0.2483, 0.4801, 0.7475], ["O", "2a", 0, 0.7456, 0], ["O", "4c", 0.0604, 0.4384, 0.1675], ["O", "4c", 0.0605, 0.9389, 0.6664], ["O", "4c", 0.0766, 0.7312, 0.4017], ["O", "4c", 0.0789, 0.2325, 0.9073], ["O", "4c", 0.1704, 0.0851, 0.3404], ["O", "4c", 0.1695, 0.5893, 0.8358], ["O", "4c", 0.1894, 0.3798, 0.5783], ["O", "4c", 0.1962, 0.8779, 0.0832], ["F", "2b", 0, 0.242, 0.5], ["F", "4c", 0.2489, 0.0756, 0.7506]], "relaxed_in": "r²SCAN", "before_relaxation": {"source": "a calculated one from the Alexandria database", "space_group": "C2", "cell": {"a": 13.209, "b": 8.84, "c": 6.567, "beta": 95.4}, "sites": [["Ca", "2a", 0, 0, 0], ["Ca", "2b", 0, 0.4982, 0.5], ["Ca", "4c", 0.2415, 0.3246, 0.2395], ["Mg", "4c", 0.1252, 0.16, 0.6238], ["Mg", "4c", 0.1272, 0.6616, 0.119], ["P", "2a", 0, 0.3392, 0], ["P", "2b", 0, 0.8407, 0.5], ["P", "4c", 0.2482, 0.4819, 0.7459], ["O", "2a", 0, 0.7477, 0], ["O", "4c", 0.0602, 0.4391, 0.1664], ["O", "4c", 0.0615, 0.9408, 0.6639], ["O", "4c", 0.0736, 0.7328, 0.3966], ["O", "4c", 0.078, 0.2328, 0.9074], ["O", "4c", 0.1712, 0.0868, 0.3413], ["O", "4c", 0.171, 0.5923, 0.834], ["O", "4c", 0.1896, 0.3817, 0.5776], ["O", "4c", 0.1972, 0.8797, 0.0846], ["F", "2b", 0, 0.2438, 0.5], ["F", "4c", 0.2498, 0.0779, 0.7514]]}}, "values": {"formation_energy_eV_per_atom": -3.102, "energy_above_hull_meV_per_atom": 38, "cohesive_energy_eV_per_atom": 5.59, "band_gap_eV": 1.93, "gap_is_direct": false, "least_direct_gap_eV": 1.95, "density_g_per_cm3": 3.21, "volume_Å3_per_atom": 11.47, "magnetic_order": "ferromagnetic", "kind_of_order_is_decided_in_this_method": false, "net_moment_μB_per_formula_unit": 1.0, "dimensions_of_bonding": 3, "is_polar": true, "nearest_neighbours_Å": {"P–O": 1.54, "Mg–F": 1.88, "Mg–O": 1.92, "Ca–F": 2.22, "Ca–O": 2.23}, "neighbours": {"Ca1": "9 O (5 at 2.23 to 2.43 and 4 at 2.77 to 3.07 Å) [2 more O at 3.58 Å]", "Ca2": "1 F at 2.23 Å and 8 O (6 at 2.40 to 2.66 and 2 at 3.06 Å) [2 more O at 3.59 Å]", "Ca3": "1 F at 2.22 Å and 8 O at 2.37 to 3.20 Å [2 more O at 3.60 to 3.63 Å]", "Mg1": "2 F at 1.88 and 1.89 Å (179° apart) and 4 O (2 at 2.09, 1 at 2.13 and 1 at 2.14 Å) [MgF₂O₄ octahedron, angles 86 to 95°]", "Mg2": "1 F at 1.88 Å and 5 O at 1.92 to 2.15 Å [MgFO₅ octahedron, uneven bonds, angles 85 to 94°]", "P1, P2 and P3": "4 O at 1.54 to 1.55 Å", "O1": "2 Mg at 1.92 Å (134° apart) and 1 Ca at 2.23 Å", "O2 and O8": "1 P at 1.55 Å, 1 Mg at 2.14 to 2.15 Å and 2 Ca at 2.40 to 2.66 Å", "O3, O5 and O9": "1 P at 1.54 to 1.55 Å, 1 Mg at 2.09 to 2.14 Å and 2 Ca (1 at 2.37 to 2.43 and 1 at 2.73 to 3.03 Å)", "O4, O6 and O7": "1 P at 1.55 Å, 1 Mg at 2.08 to 2.09 Å and 2 Ca (1 at 2.40 and 1 at 3.06 to 3.20 Å)", "F1 and F2": "2 Mg at 1.88 to 1.89 Å (134° apart) and 1 Ca at 2.22 to 2.23 Å"}, "shortest_distances_of_other_pairs_Å": {"Ca–P": 2.97, "Ca–Mg": 3.34, "Mg–Mg": 3.47}, "lowest_mixture_of_other_formulas": [{"formula": "CaMg(PO4)F", "space_group": "C2/c", "share_of_atoms": 0.375, "formation_energy_eV_per_atom": -3.23, "structure_is_from": "the Materials Project"}, {"formula": "Ca5(PO4)3F", "space_group": "P6_3/m", "share_of_atoms": 0.328, "formation_energy_eV_per_atom": -3.257, "structure_is_from": "the Materials Project"}, {"formula": "Mg2(PO4)F", "space_group": "P2_1/c", "share_of_atoms": 0.25, "formation_energy_eV_per_atom": -3.066, "structure_is_from": "the Materials Project"}, {"formula": "MgO", "space_group": "Fm-3m", "share_of_atoms": 0.031, "formation_energy_eV_per_atom": -2.973, "structure_is_from": "the Materials Project"}, {"formula": "O2", "space_group": "C2/m", "share_of_atoms": 0.016, "formation_energy_eV_per_atom": -0.028, "structure_is_from": "the Materials Project"}], "energy_above_that_mixture_meV_per_atom": 38}, "notes_on_the_results": {"notes": ["The lowest orders that were compared lie within 1 meV per magnetic atom of each other, so in this method the crystal would order only below about 10 K, if at all, unless other pairs of spins couple more strongly.", "Through its 9 O, Ca1 shares edges with 4 Ca, 4 Mg and 3 P, and corners with 2 Mg and 2 P. Through their 8 O and 1 F, Ca2 and Ca3 each share edges with 4 Ca, 4 Mg and 3 P, and corners with 2 Mg and 2 P. Through its 4 O and 2 F, Mg1 shares edges with 4 Ca, and corners with 2 Ca, 2 Mg (Mg–F–Mg 134°) and 4 P. Through its 5 O and 1 F, Mg2 shares edges with 4 Ca, and corners with 2 Ca, 2 Mg (Mg–F/O–Mg 134°) and 4 P. Through its 4 O, each P shares edges with 3 Ca, and corners with 2 Ca and 4 Mg.", "The formation energy is relative to fcc Ca, hcp Mg, black P (measured enthalpies usually start from red P or else from white P, which lies higher), O₂ molecules and F₂ molecules.", "The magnetic order is undecided, since the lowest states are too close to rank with confidence.", "The band gap is indirect, from a point near k = (0.17, 0.06, −0.1) to the zone-boundary point k = (1, 0, 0). Both edges of the gap belong to the minority spin. The least direct gap within one spin lies at a point near k = (0.33, 0, −0.2). Here k is in the reciprocal axes of the conventional cell."]}, "run_times": {"relaxation_and_ground_state": ["The learned potential PET-MAD, first guess at the structure, which DFT may not use (32 atoms): 22 s on 4 vCPUs (AMD EPYC).", "r²SCAN single point, 13 runs (spin-polarised): from 13 s (32 atoms, 30 k-points) to 2.0 min (64 atoms, 72 k-points) on 16 vCPUs (AMD EPYC), summing to 6.6 min.", "r²SCAN single point (32 atoms, 30 k-points, light settings): 24 s on 4 vCPUs (AMD EPYC).", "r²SCAN relaxation (32 atoms, 30 k-points, spin-polarised, 6 steps): 34 s on 16 vCPUs (AMD EPYC).", "r²SCAN single point with band energies, 2 runs (32 atoms, 144 k-points, spin-polarised): 88 s (bands at 76 k-points) and 90 s (bands at 50 k-points) on 16 vCPUs (AMD EPYC).", "Together these used 2.7 vCPU-hours."]}}